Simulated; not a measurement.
{"formula": "AgIrF6", "space_group": "I-4m2", "property": "magnetocrystalline anisotropy and orbital moments", "method": {"name": "r²SCAN with spin–orbit coupling", "program": "dft", "known_error": "Our tests hardly cover such a crystal, and so don't give its error."}, "notes": ["In the calculated order, spins are opposed in all of the Ir–Ir pairs at 5.38 Å and in none at 6.16 Å. The real crystal's pattern can be another.", "With 4d and 5d ions we have set three insulators against measurements, whose sizes are uncertain by a factor of two or three. For SrRu₂O₆ and NaOsO₃ r²SCAN gave the measured easy axis, but a smaller size, by up to about five times, or fifteen with canting left out. For (NH₄)₂ReF₆, with rubidium standing in for its ammonium, it gave about twice the size that a powder's susceptibility suggests, and the other sign.", "The finest k-mesh has 250 points, with a smearing of 0.05 eV.", "An element's sites are numbered as they come in the structure.", "The remaining notes are on the crystal's structure and ground state.", "The ground state's two gaps alone don't show whether spin–orbit coupling has inverted the bands.", "With spin–orbit coupling a gap in r²SCAN is usually too narrow, unless the bands are inverted, so it needn't be nearer the real one than the gap without.", "The magnetic orders were compared without spin–orbit coupling, which is strong on Ir, and can change which is lowest.", "r²SCAN can choose the wrong magnetic order, or give one to a crystal that really has none."], "caution": "Some of these results are doubtful; see the notes after them.", "structure": {"cell": {"a": 6.16, "c": 6.326}, "sites": [["Ag", "2a", 0, 0, 0], ["Ir", "2c", 0, 0.5, 0.25], ["F", "4f", 0, 0.5, 0.541], ["F", "8h", 0.2197, 0.7197, 0.25]], "relaxed_in": "r²SCAN", "starting_structure": "a calculated one from the Open Quantum Materials Database"}, "values": {"anisotropy_constant_MJ_per_m3": -157, "anisotropy_energy_meV_per_magnetic_atom": -120, "easy_plane_at_right_angles_to": "c", "direction_is_clear_of_the_known_error": null}, "ground_state": {"method": "r²SCAN", "program": "dft", "energy_above_hull_meV_per_atom": 56, "magnetic_order": "antiferromagnetic"}, "notes_on_the_results": {"notes": ["Its anisotropy is larger than any that has been measured without f electrons, so it is probably much too high.", "These values may be far off, even in sign, since it is an insulator whose Ir has 3 of one spin's d orbitals, and 1 of the other's, over 80% full. In a 4d or 5d ion with four d electrons, spin–orbit coupling may really cancel the moment.", "The anisotropy is from self-consistent runs with spin–orbit coupling, since second variation fails for it. In r²SCAN, without the coupling, the spin moments within atomic spheres are Ir ±0.86, F2 ±0.06, F1 ±0.19 μB. Without spin–orbit coupling, and on a rough k-mesh, the gap is about 0.5 eV. With the coupling, the narrowest in the self-consistent runs is 0.24 eV.", "The spins come out lying in the plane at right angles to c. Along c they cost 117.55 meV per magnetic atom more, so K = −156.94 MJ/m³.", "No orbital moments are given, since they come from second variation, which fails for this crystal.", "The anisotropy is for 0 K, and includes the dipolar energy. The anisotropy belongs to the distorted crystal, and can be quite different in space group F-43m, with which the relaxation began.", "The remaining notes are on the crystal's structure and ground state.", "The crystal's relaxation began in space group F-43m with 8 atoms in the primitive cell, and didn't keep that symmetry.", "The crystal lies 56 meV per atom above another structure of this formula, one from OQMD in space group R-3.", "Without a U, the gap in r²SCAN of a compound with moments on an open d shell can be several times too narrow."]}, "run_times": {"this_property": ["r²SCAN single point with force-theorem magnetic anisotropy, stopped by an error (16 atoms, 54 k-points, spin-polarised): 42 s on 16 vCPUs (Intel Xeon).", "r²SCAN single point (16 atoms, 54 k-points, spin-polarised): 36 s on 4 vCPUs (Intel Xeon).", "pymatgen, Ewald sums of magnetic dipoles: 1 s on 4 vCPUs (AMD EPYC).", "r²SCAN+SOC single point, 6 runs (16 atoms): from 39 s (54 k-points) to 2.5 min (250 k-points) on 16 vCPUs (Intel Xeon), summing to 8.8 min.", "Together these used 2.6 vCPU-hours."]}}